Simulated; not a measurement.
{"formula": "Cu2CdGeS4", "space_group": "Pmn2_1", "property": "core-level shift in X-ray photoemission", "of": {"line": "S 2p", "reference": "2H-TaS₂, in space group 194"}, "method": {"name": "r²SCAN without spin–orbit coupling, with a core electron taken out of one atom in a supercell of 32 atoms, and the valence electrons relaxed (ΔSCF). Our own script subtracts the reference crystal's result", "program": "VASP 6.6.1, with our DFT code and pydefect 0.10.1 for a charged supercell's images", "known_error": "In our tests on 31 lines of mostly covalent crystals with a gap and no oxygen or halogen, it missed the measured shifts by 0.3 eV on average, usually too high, and by about 0.9 in diamond, AlN and ZnS, while in ionic oxides most shifts were about 1 eV too high."}, "notes": ["The hole leaves the supercell charged. The screening part includes a correction of +0.31 eV for its periodic images, with the electrons' permittivity of 7.4 to 8.1 that our DFT code gives in r²SCAN.", "Counted from the valence band's top, as the known error's measurements of such crystals are too, a shift tells as much of that top as of the atom's charge. Counted from the Fermi level, as most spectra are, the line would lie higher by up to that top's real distance from the conduction band. The top is r²SCAN's, whose error differs between kinds of state, so a small shift between two crystals with unlike tops may be the functional's.", "The sites of S are numbered as the structure lists them, and a value without a site is the mean over its atoms.", "A positive shift is a higher binding energy than the reference's. The initial-state part is from the level's depth in the ground state, and the screening part is positive where the hole is screened less well than in the reference. Satellites, vibrations and surfaces are left out.", "The level's depth is from the crystal's own cell, and the screening part from two runs of the supercell with the same settings, with the hole and without. There the hole's atom is a species of its own, and the others may have softer PAW files.", "The reference was calculated at its measured structure.", "The remaining notes are on the crystal's structure and ground state.", "r²SCAN puts Cu's and Ag's filled d levels too high, so such a compound's gap is typically 0.6 to 1.1 eV too narrow, and can close."], "values": {"binding_energy_from_the_valence_band_top_eV": 162.24, "binding_energy_shift_eV": 1.43, "initial_state_part_eV": 0.96, "screening_part_eV": 0.46, "binding_energy_from_the_valence_band_top_by_site_eV": {"S1": 162.24, "S2": 162.23, "S3": 162.24}, "binding_energy_shift_by_site_eV": {"S1": 1.43, "S2": 1.42, "S3": 1.43}, "initial_state_part_by_site_eV": {"S1": 0.98, "S2": 0.94, "S3": 0.97}, "screening_part_by_site_eV": {"S1": 0.45, "S2": 0.48, "S3": 0.46}, "counted_from": "the valence band's top", "reference_counted_from": "the Fermi level"}, "structure": {"cell": {"a": 7.698, "b": 6.536, "c": 6.293}, "sites": [["Cu", "4b", 0.2494, 0.172, 0], ["Cd", "2a", 0, 0.3423, 0.498], ["Ge", "2a", 0, 0.6776, 0.9958], ["S", "2a", 0, 0.3451, 0.9027], ["S", "2a", 0, 0.7047, 0.3523], ["S", "4b", 0.2304, 0.8449, 0.863]], "relaxed_in": "r²SCAN", "starting_structure": "a measured one from the Crystallography Open Database"}, "ground_state": {"method": "r²SCAN", "program": "our DFT code", "energy_above_hull_meV_per_atom": 0, "magnetic_order": "none"}, "run_times": {"this_property": ["Our DFT code, r²SCAN DFPT permittivity and Born charges with their ground state (16 atoms, 96 k-points, 504-point k-mesh for the density and further k-points of its own for the field's response): 11 min on 16 vCPUs (Intel Xeon).", "pydefect, image-charge correction: 2 s on 4 vCPUs (AMD EPYC).", "Its runs, timed or not, include those on its reference."]}}